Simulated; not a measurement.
{"material": "amorphous Sc₀.₆Ti₀.₄O₁.₇ on SiGe", "family": "amorphous insulators on silicon, germanium and other cubic channels", "design": {"channel": "SiGe", "host": "Sc", "guest": "Ti", "share": 0.4, "nitrogen": 0}, "what": "one periodic stack of amorphous Sc₀.₆Ti₀.₄O₁.₇ and SiGe(001), with two interfaces", "formula": "Sc28Ti19Ge44O96Si44", "method": "A stack is periodic, with two abrupt interfaces on SiGe(001), and has no native oxide, interlayer, hydrogen or fixed charge. The insulator has just enough extra anions to take the electrons of the faces' cut bonds. The channel is an unstrained, ordered cell of eight atoms, and not a random alloy. The insulator was melted and quenched between the faces by the learned potential PET-MAD, with every mass set to 25 u, under restraints that keep the channel whole, its back bonds free of anions, the anions apart and the film unpolarised. Then r²SCAN relaxed it for up to about eight steps at one k-point, with the channel's inner planes held, and lined up the two sides by the potentials at their atoms. The insulator's edges are medians over 6 cells of the glass alone, which PET-MAD quenched and r²SCAN relaxed. They are from PBE0 with 1/ε∞ of exact exchange, in one snapshot of PET-MAD's zero-point and 300 K vibrations. The channel's edges are HSE06's at r²SCAN's lattice, with the valence edge raised as spin–orbit coupling raises r²SCAN's. The code is our DFT code, but for the channel's lattice and spin–orbit shift and the glass's ε∞, which are VASP's.", "check_against_measurements": {"summary": "This method failed its check, against internal photoemission from one group on 12 channels and photoemission from seven groups on silicon. Between channels, a change in the insulator's conduction edge over the channel's valence edge was 0.68 eV off (root mean square), where 0.5 was allowed and predicting no change gives 0.70. A change of insulator was 0.69 eV off for electrons, against 0.64, and 0.87 for holes, against 0.92. Without silica, both were about twice as far off as predicting no change. Against internal photoemission, the conduction edges of insulators other than silica lay 0.5 eV too low on silicon, on average, and 0.5 eV too high on germanium. Barriers for holes were 0.7 eV too high on average, and Al₂O₃'s and HfO₂'s on silicon 0.9 to 2.3 eV too high. Nine of the alloy channels weren't compared, SiGe among them. The channel's gap, which the barrier for electrons subtracts, is unchecked, as are the density, the permittivity and the bonds.", "properties": {}}, "caveats": ["The potential feels no long-range field, and it sets where the ions near the interface end up, and so the interface's dipole. Melting eight pairs again in r²SCAN moved their mean barriers by up to 0.7 eV, and the standard errors leave that out.", "A stack has a gap if r²SCAN gives it over 0.3 eV at its one k-point. The others are averaged in, and the mean is unsound if they are the majority.", "By our own rule, a cell is partly crystallised if its cations' strongest Bragg peak is over half a perfect crystal's. Glassy ones have 0.15 to 0.4 of it, and some lie between.", "The hybrid's gaps of these glasses can miss those of real films by about 2 eV either way. Silica's is 9.9 eV against a measured 8.9 (Afanas'ev and Stesmans, 2000)."], "this_stack": {"electron_barrier_ev": 1.365, "hole_barrier_ev": 2.986, "r2scan_gap_at_one_k_point_ev": 0.534}, "mean_of_all_stacks": {"electron_barrier_ev": 1.162, "hole_barrier_ev": 3.19, "percent_with_a_gap": 60.0}, "partly_crystallised": false, "strongest_bragg_peak_of_the_cations": 0.196, "mean_atom_of_the_channel_faces": {"bonds_to_insulator_anions": 2.0, "bonds_to_insulator_cations": 0.0, "bonds_along_the_face": 0.0, "share_with_under_four_bonds": 0.062}, "largest_force_left_ev_angstrom": 0.349, "quench_ps": 14.7, "structure_from_learned_potential": {"lattice_angstrom": [[11.106, 0.0, 0.0], [0.0, 11.106, 0.0], [0.0, 0.0, 31.405]], "sites_fractional": [["Si", 0.0141, 0.0188, 0.4426], ["Ge", 0.2396, 0.2184, 0.4448], ["Si", 0.027, 0.5256, 0.4478], ["Ge", 0.2382, 0.7449, 0.4386], ["Si", 0.5326, 0.0403, 0.4475], ["Ge", 0.7513, 0.2447, 0.4386], ["Si", 0.51, 0.5217, 0.4434], ["Ge", 0.735, 0.7215, 0.446], ["Si", 0.1221, 0.3731, 0.404], ["Ge", 0.3877, 0.1226, 0.3981], ["Si", 0.1145, 0.8795, 0.3971], ["Ge", 0.3792, 0.6254, 0.3962], ["Si", 0.619, 0.3804, 0.3998], ["Ge", 0.8831, 0.1233, 0.3952], ["Si", 0.6228, 0.8794, 0.4044], ["Ge", 0.8823, 0.6175, 0.4], ["Si", 0.006, 0.2535, 0.3546], ["Ge", 0.2496, 0.0005, 0.3547], ["Si", 0.999, 0.7483, 0.3542], ["Ge", 0.2444, 0.4957, 0.3556], ["Si", 0.5039, 0.2535, 0.3541], ["Ge", 0.7464, 0.9972, 0.3553], ["Si", 0.5066, 0.7554, 0.3555], ["Ge", 0.7468, 0.4998, 0.3547], ["Si", 0.1223, 0.125, 0.3094], ["Ge", 0.3778, 0.375, 0.3094], ["Si", 0.1223, 0.625, 0.3094], ["Ge", 0.3778, 0.875, 0.3094], ["Si", 0.6223, 0.125, 0.3094], ["Ge", 0.8778, 0.375, 0.3094], ["Si", 0.6223, 0.625, 0.3094], ["Ge", 0.8778, 0.875, 0.3094], ["Si", 0.0027, 0.0, 0.2652], ["Ge", 0.2472, 0.25, 0.2652], ["Si", 0.0027, 0.5, 0.2652], ["Ge", 0.2472, 0.75, 0.2652], ["Si", 0.5027, 0.0, 0.2652], ["Ge", 0.7472, 0.25, 0.2652], ["Si", 0.5027, 0.5, 0.2652], ["Ge", 0.7472, 0.75, 0.2652], ["Si", 0.1223, 0.375, 0.221], ["Ge", 0.3778, 0.125, 0.221], ["Si", 0.1223, 0.875, 0.221], ["Ge", 0.3778, 0.625, 0.221], ["Si", 0.6223, 0.375, 0.221], ["Ge", 0.8778, 0.125, 0.221], ["Si", 0.6223, 0.875, 0.221], ["Ge", 0.8778, 0.625, 0.221], ["Si", 0.0027, 0.25, 0.1768], ["Ge", 0.2472, 0.0, 0.1768], ["Si", 0.0027, 0.75, 0.1768], ["Ge", 0.2472, 0.5, 0.1768], ["Si", 0.5027, 0.25, 0.1768], ["Ge", 0.7472, 0.0, 0.1768], ["Si", 0.5027, 0.75, 0.1768], ["Ge", 0.7472, 0.5, 0.1768], ["Si", 0.1223, 0.125, 0.1326], ["Ge", 0.3778, 0.375, 0.1326], ["Si", 0.1223, 0.625, 0.1326], ["Ge", 0.3778, 0.875, 0.1326], ["Si", 0.6223, 0.125, 0.1326], ["Ge", 0.8778, 0.375, 0.1326], ["Si", 0.6223, 0.625, 0.1326], ["Ge", 0.8778, 0.875, 0.1326], ["Si", 0.0099, 0.9904, 0.0888], ["Ge", 0.2502, 0.2501, 0.0857], ["Si", 0.0011, 0.5006, 0.0865], ["Ge", 0.2483, 0.7483, 0.086], ["Si", 0.5021, 0.9971, 0.0859], ["Ge", 0.7507, 0.2505, 0.0908], ["Si", 0.4967, 0.5045, 0.0876], ["Ge", 0.7455, 0.7523, 0.0859], ["Si", 0.1212, 0.3758, 0.0411], ["Ge", 0.3908, 0.1312, 0.0396], ["Si", 0.1193, 0.8668, 0.0385], ["Ge", 0.392, 0.6442, 0.0399], ["Si", 0.6212, 0.3714, 0.0483], ["Ge", 0.8896, 0.1264, 0.0514], ["Si", 0.6113, 0.8656, 0.0386], ["Ge", 0.8818, 0.6322, 0.0409], ["Si", 0.0212, 0.2216, 0.0019], ["Ge", 0.2386, 0.0182, 0.9987], ["Si", 0.0249, 0.7181, 0.9896], ["Ge", 0.2446, 0.5197, 0.0004], ["Si", 0.5473, 0.2347, 0.9967], ["Ge", 0.7439, 0.0192, 0.0093], ["Si", 0.5433, 0.7371, 0.9754], ["Ge", 0.7302, 0.51, 0.0044], ["O", 0.2915, 0.2694, 0.8695], ["Sc", 0.0474, 0.6613, 0.8762], ["O", 0.9517, 0.6646, 0.82], ["O", 0.2697, 0.0118, 0.8575], ["Sc", 0.8302, 0.9964, 0.5315], ["O", 0.9667, 0.7511, 0.9433], ["Sc", 0.5619, 0.7362, 0.8815], ["O", 0.9724, 0.4988, 0.4945], ["O", 0.8557, 0.9572, 0.5933], ["Ti", 0.6343, 0.576, 0.6015], ["O", 0.113, 0.333, 0.9173], ["Sc", 0.8546, 0.4073, 0.6414], ["O", 0.7789, 0.0141, 0.7482], ["O", 0.2453, 0.0692, 0.6878], ["O", 0.6641, 0.9376, 0.5247], ["O", 0.6031, 0.6277, 0.4588], ["Sc", 0.2984, 0.3717, 0.6415], ["O", 0.5349, 0.0641, 0.7224], ["O", 0.4191, 0.8346, 0.8544], ["Sc", 0.6063, 0.7626, 0.5371], ["O", 0.5589, 0.6541, 0.8198], ["Sc", 0.4097, 0.2484, 0.8189], ["O", 0.1299, 0.6205, 0.9774], ["Ti", 0.0099, 0.4962, 0.7174], ["O", 0.3944, 0.1131, 0.5755], ["Sc", 0.6953, 0.9127, 0.6322], ["Sc", 0.9411, 0.3193, 0.5325], ["Sc", 0.2415, 0.6564, 0.6768], ["O", 0.6258, 0.9007, 0.8022], ["Ti", 0.9893, 0.2333, 0.7703], ["O", 0.1696, 0.3266, 0.686], ["O", 0.8406, 0.981, 0.9656], ["Ti", 0.5318, 0.4773, 0.8356], ["Ti", 0.3645, 0.9446, 0.812], ["O", 0.3211, 0.3732, 0.5695], ["Sc", 0.2504, 0.3916, 0.741], ["O", 0.3413, 0.2446, 0.7598], ["O", 0.728, 0.2827, 0.6208], ["O", 0.6274, 0.07, 0.5958], ["O", 0.1714, 0.5403, 0.8705], ["O", 0.5907, 0.5925, 0.9811], ["Sc", 0.5049, 0.4765, 0.9333], ["Ti", 0.1649, 0.9435, 0.7192], ["O", 0.1108, 0.7312, 0.6428], ["O", 0.519, 0.4538, 0.6197], ["O", 0.9279, 0.9026, 0.816], ["O", 0.0438, 0.0715, 0.8914], ["O", 0.437, 0.739, 0.9377], ["Ti", 0.4548, 0.8351, 0.6922], ["O", 0.1402, 0.8164, 0.8736], ["O", 0.4277, 0.6812, 0.6745], ["Ti", 0.7731, 0.9293, 0.8322], ["Ti", 0.8884, 0.9948, 0.7053], ["Sc", 0.5328, 0.5162, 0.6855], ["O", 0.8509, 0.1649, 0.5537], ["O", 0.1679, 0.5593, 0.724], ["O", 0.7447, 0.7728, 0.8642], ["O", 0.9406, 0.9667, 0.4823], ["O", 0.5563, 0.324, 0.5453], ["Ti", 0.6232, 0.0599, 0.7688], ["Sc", 0.2938, 0.8624, 0.9], ["O", 0.7918, 0.4458, 0.9595], ["Sc", 0.9161, 0.3875, 0.9205], ["O", 0.6195, 0.8271, 0.6861], ["Ti", 0.9283, 0.7612, 0.7736], ["O", 0.9226, 0.6309, 0.7319], ["O", 0.3131, 0.4672, 0.9519], ["O", 0.7187, 0.0958, 0.8274], ["O", 0.7443, 0.513, 0.5695], ["Sc", 0.7287, 0.3799, 0.7512], ["O", 0.613, 0.366, 0.7047], ["O", 0.1301, 0.6282, 0.4512], ["O", 0.4691, 0.8631, 0.5601], ["O", 0.9703, 0.7082, 0.5762], ["O", 0.6438, 0.1314, 0.4571], ["O", 0.2624, 0.8311, 0.7028], ["O", 0.461, 0.0695, 0.8069], ["Ti", 0.8224, 0.1465, 0.6125], ["O", 0.4385, 0.2172, 0.6532], ["O", 0.1327, 0.1398, 0.9814], ["O", 0.8412, 0.2781, 0.791], ["O", 0.5231, 0.5991, 0.5527], ["O", 0.2762, 0.9987, 0.9435], ["O", 0.823, 0.2641, 0.8835], ["O", 0.2169, 0.1901, 0.6158], ["Sc", 0.7584, 0.6944, 0.6996], ["O", 0.4126, 0.4816, 0.8793], ["Sc", 0.4847, 0.2438, 0.7196], ["O", 0.4601, 0.0134, 0.4904], ["O", 0.3826, 0.4225, 0.6977], ["O", 0.4276, 0.4327, 0.7966], ["Sc", 0.1913, 0.1547, 0.9082], ["O", 0.305, 0.2321, 0.4956], ["O", 0.7149, 0.5626, 0.6564], ["O", 0.4507, 0.8243, 0.7557], ["O", 0.9076, 0.5413, 0.8882], ["O", 0.6488, 0.7928, 0.9433], ["O", 0.5136, 0.3115, 0.9554], ["O", 0.0613, 0.144, 0.8079], ["Sc", 0.8867, 0.1109, 0.917], ["O", 0.671, 0.7472, 0.596], ["Ti", 0.4583, 0.4452, 0.5426], ["O", 0.8379, 0.2984, 0.4799], ["O", 0.7853, 0.0569, 0.664], ["Ti", 0.7219, 0.2571, 0.8354], ["O", 0.9932, 0.515, 0.6596], ["O", 0.2371, 0.5328, 0.6286], ["O", 0.4252, 0.9432, 0.648], ["O", 0.6466, 0.1318, 0.9846], ["Ti", 0.2456, 0.4209, 0.8962], ["O", 0.8468, 0.8324, 0.6697], ["O", 0.5665, 0.3077, 0.8522], ["Sc", 0.5616, 0.2488, 0.6028], ["O", 0.2196, 0.9491, 0.7787], ["O", 0.9294, 0.2393, 0.9624], ["O", 0.0395, 0.9826, 0.6649], ["O", 0.7998, 0.9789, 0.8872], ["O", 0.0699, 0.3769, 0.7621], ["O", 0.1246, 0.1073, 0.4551], ["O", 0.6158, 0.6183, 0.7344], ["Sc", 0.8788, 0.6017, 0.5398], ["Sc", 0.9801, 0.8424, 0.6263], ["Sc", 0.0934, 0.9822, 0.8341], ["Ti", 0.5151, 0.0062, 0.5482], ["Ti", 0.3472, 0.087, 0.6383], ["O", 0.7759, 0.723, 0.5015], ["O", 0.4391, 0.4666, 0.4838], ["O", 0.9586, 0.4527, 0.5784], ["Ti", 0.2548, 0.2283, 0.5518], ["O", 0.7054, 0.4553, 0.8132], ["O", 0.8701, 0.3902, 0.7105], ["O", 0.6134, 0.2339, 0.7726], ["O", 0.9881, 0.1334, 0.7219], ["O", 0.7689, 0.7655, 0.7658], ["O", 0.1016, 0.2469, 0.5391], ["O", 0.0092, 0.8754, 0.7376], ["Sc", 0.0735, 0.5788, 0.6077], ["Sc", 0.7823, 0.591, 0.8487], ["Sc", 0.8119, 0.8376, 0.926], ["O", 0.9465, 0.2362, 0.633], ["Ti", 0.588, 0.746, 0.7737], ["Sc", 0.0936, 0.1727, 0.6656], ["O", 0.6249, 0.563, 0.8894]]}, "structure_after_r2scan": {"lattice_angstrom": [[11.106, 0.0, 0.0], [0.0, 11.106, 0.0], [0.0, 0.0, 31.405]], "sites_fractional": [["Si", 0.0095, 0.0169, 0.443], ["Ge", 0.2335, 0.2152, 0.4442], ["Si", 0.0222, 0.5209, 0.4479], ["Ge", 0.2231, 0.7257, 0.4278], ["Si", 0.5291, 0.0351, 0.4446], ["Ge", 0.7416, 0.2415, 0.4395], ["Si", 0.5108, 0.5184, 0.4424], ["Ge", 0.7298, 0.7213, 0.4453], ["Si", 0.119, 0.3696, 0.405], ["Ge", 0.3842, 0.1248, 0.3979], ["Si", 0.1099, 0.8808, 0.3963], ["Ge", 0.3853, 0.6221, 0.3941], ["Si", 0.6187, 0.3782, 0.3996], ["Ge", 0.8799, 0.126, 0.3967], ["Si", 0.6227, 0.8768, 0.404], ["Ge", 0.8788, 0.6165, 0.4008], ["Si", 0.0037, 0.2522, 0.3544], ["Ge", 0.2493, 0.9997, 0.354], ["Si", 0.996, 0.7453, 0.3537], ["Ge", 0.2402, 0.4929, 0.3554], ["Si", 0.5017, 0.2536, 0.3536], ["Ge", 0.7472, 0.997, 0.3552], ["Si", 0.5075, 0.7568, 0.3541], ["Ge", 0.7464, 0.4979, 0.3543], ["Si", 0.1223, 0.125, 0.3094], ["Ge", 0.3778, 0.375, 0.3094], ["Si", 0.1223, 0.625, 0.3094], ["Ge", 0.3778, 0.875, 0.3094], ["Si", 0.6223, 0.125, 0.3094], ["Ge", 0.8778, 0.375, 0.3094], ["Si", 0.6223, 0.625, 0.3094], ["Ge", 0.8778, 0.875, 0.3094], ["Si", 0.0027, 0.0, 0.2652], ["Ge", 0.2472, 0.25, 0.2652], ["Si", 0.0027, 0.5, 0.2652], ["Ge", 0.2472, 0.75, 0.2652], ["Si", 0.5027, 0.0, 0.2652], ["Ge", 0.7472, 0.25, 0.2652], ["Si", 0.5027, 0.5, 0.2652], ["Ge", 0.7472, 0.75, 0.2652], ["Si", 0.1223, 0.375, 0.221], ["Ge", 0.3778, 0.125, 0.221], ["Si", 0.1223, 0.875, 0.221], ["Ge", 0.3778, 0.625, 0.221], ["Si", 0.6223, 0.375, 0.221], ["Ge", 0.8778, 0.125, 0.221], ["Si", 0.6223, 0.875, 0.221], ["Ge", 0.8778, 0.625, 0.221], ["Si", 0.0027, 0.25, 0.1768], ["Ge", 0.2472, 0.0, 0.1768], ["Si", 0.0027, 0.75, 0.1768], ["Ge", 0.2472, 0.5, 0.1768], ["Si", 0.5027, 0.25, 0.1768], ["Ge", 0.7472, 0.0, 0.1768], ["Si", 0.5027, 0.75, 0.1768], ["Ge", 0.7472, 0.5, 0.1768], ["Si", 0.1223, 0.125, 0.1326], ["Ge", 0.3778, 0.375, 0.1326], ["Si", 0.1223, 0.625, 0.1326], ["Ge", 0.3778, 0.875, 0.1326], ["Si", 0.6223, 0.125, 0.1326], ["Ge", 0.8778, 0.375, 0.1326], ["Si", 0.6223, 0.625, 0.1326], ["Ge", 0.8778, 0.875, 0.1326], ["Si", 0.0071, 0.9929, 0.0893], ["Ge", 0.2485, 0.25, 0.0857], ["Si", 0.001, 0.4993, 0.0879], ["Ge", 0.2498, 0.7479, 0.0858], ["Si", 0.4997, 0.9981, 0.0857], ["Ge", 0.7518, 0.2496, 0.0916], ["Si", 0.498, 0.5043, 0.0877], ["Ge", 0.7444, 0.7539, 0.0871], ["Si", 0.1164, 0.3743, 0.0411], ["Ge", 0.3872, 0.1325, 0.039], ["Si", 0.119, 0.8696, 0.0402], ["Ge", 0.3903, 0.6381, 0.0381], ["Si", 0.6263, 0.373, 0.0496], ["Ge", 0.8862, 0.1258, 0.0502], ["Si", 0.6128, 0.8673, 0.0388], ["Ge", 0.8813, 0.6312, 0.0447], ["Si", 0.0184, 0.2199, 0.0013], ["Ge", 0.2352, 0.0171, 0.9986], ["Si", 0.0189, 0.7228, 0.9956], ["Ge", 0.234, 0.5192, 0.0003], ["Si", 0.5423, 0.2439, 0.9994], ["Ge", 0.7356, 0.0253, 0.0088], ["Si", 0.546, 0.7273, 0.9788], ["Ge", 0.7421, 0.505, 0.0059], ["O", 0.2902, 0.2572, 0.8668], ["Sc", 0.0462, 0.6365, 0.8607], ["O", 0.9311, 0.6419, 0.8113], ["O", 0.2502, 0.997, 0.8557], ["Sc", 0.8129, 0.9682, 0.5285], ["O", 0.948, 0.7622, 0.9532], ["Sc", 0.5513, 0.728, 0.8834], ["O", 0.9665, 0.4946, 0.4943], ["O", 0.8319, 0.9354, 0.5907], ["Ti", 0.598, 0.567, 0.5991], ["O", 0.1102, 0.322, 0.9143], ["Sc", 0.8214, 0.3848, 0.6426], ["O", 0.7634, 0.006, 0.7461], ["O", 0.2276, 0.0517, 0.6851], ["O", 0.6432, 0.9139, 0.5227], ["O", 0.5968, 0.6261, 0.4629], ["Sc", 0.3019, 0.3809, 0.637], ["O", 0.5171, 0.0333, 0.7223], ["O", 0.4002, 0.8191, 0.8557], ["Sc", 0.589, 0.7351, 0.5327], ["O", 0.5574, 0.6426, 0.8209], ["Sc", 0.4087, 0.2381, 0.8142], ["O", 0.1242, 0.6287, 0.9806], ["Ti", 0.9768, 0.4832, 0.7154], ["O", 0.3906, 0.0997, 0.5727], ["Sc", 0.6716, 0.896, 0.63], ["Sc", 0.9147, 0.3069, 0.5344], ["Sc", 0.2259, 0.6327, 0.6768], ["O", 0.6122, 0.8865, 0.8028], ["Ti", 0.9571, 0.2119, 0.7645], ["O", 0.1727, 0.2969, 0.6742], ["O", 0.8226, 0.9874, 0.963], ["Ti", 0.5311, 0.4599, 0.8399], ["Ti", 0.3518, 0.9213, 0.8084], ["O", 0.3057, 0.3464, 0.5704], ["Sc", 0.2179, 0.3681, 0.7309], ["O", 0.3288, 0.2417, 0.7554], ["O", 0.6995, 0.2672, 0.6159], ["O", 0.6125, 0.0521, 0.5927], ["O", 0.171, 0.5159, 0.86], ["O", 0.6106, 0.5907, 0.9834], ["Sc", 0.4833, 0.495, 0.938], ["Ti", 0.1481, 0.9281, 0.7168], ["O", 0.0757, 0.7031, 0.6478], ["O", 0.4879, 0.4427, 0.6227], ["O", 0.9132, 0.8831, 0.8128], ["O", 0.0383, 0.0666, 0.8889], ["O", 0.4433, 0.6946, 0.9403], ["Ti", 0.4359, 0.8263, 0.6919], ["O", 0.1174, 0.8004, 0.8689], ["O", 0.4127, 0.6752, 0.6731], ["Ti", 0.7633, 0.9151, 0.8325], ["Ti", 0.8674, 0.9823, 0.701], ["Sc", 0.5101, 0.5072, 0.6858], ["O", 0.8326, 0.1416, 0.5498], ["O", 0.1336, 0.54, 0.7226], ["O", 0.7354, 0.7641, 0.8656], ["O", 0.9363, 0.9605, 0.4819], ["O", 0.5401, 0.3248, 0.5436], ["Ti", 0.6094, 0.0414, 0.7691], ["Sc", 0.266, 0.8579, 0.8964], ["O", 0.8153, 0.4502, 0.9614], ["Sc", 0.9227, 0.3832, 0.9192], ["O", 0.6, 0.8127, 0.6862], ["Ti", 0.9076, 0.7501, 0.7677], ["O", 0.8983, 0.6264, 0.7244], ["O", 0.2918, 0.4692, 0.9497], ["O", 0.705, 0.0823, 0.8273], ["O", 0.6986, 0.5472, 0.5566], ["Sc", 0.6894, 0.3729, 0.752], ["O", 0.5736, 0.3496, 0.705], ["O", 0.13, 0.6218, 0.4547], ["O", 0.441, 0.838, 0.5485], ["O", 0.9542, 0.6953, 0.5755], ["O", 0.6413, 0.1219, 0.4581], ["O", 0.2446, 0.8132, 0.7012], ["O", 0.4403, 0.0514, 0.8052], ["Ti", 0.7928, 0.1281, 0.6074], ["O", 0.4132, 0.2022, 0.6497], ["O", 0.1299, 0.1372, 0.9817], ["O", 0.8123, 0.2624, 0.7862], ["O", 0.4751, 0.5804, 0.5525], ["O", 0.2661, 0.9888, 0.9429], ["O", 0.8211, 0.2584, 0.8824], ["O", 0.186, 0.1202, 0.6049], ["Sc", 0.7358, 0.6791, 0.6959], ["O", 0.4085, 0.4692, 0.8812], ["Sc", 0.4664, 0.2081, 0.7163], ["O", 0.4481, 0.0085, 0.4859], ["O", 0.3408, 0.4555, 0.6946], ["O", 0.4403, 0.4189, 0.7974], ["Sc", 0.1882, 0.1438, 0.9053], ["O", 0.2947, 0.2284, 0.496], ["O", 0.6914, 0.5473, 0.6516], ["O", 0.4325, 0.8082, 0.758], ["O", 0.9103, 0.5392, 0.8859], ["O", 0.633, 0.7999, 0.9433], ["O", 0.5043, 0.3291, 0.9606], ["O", 0.0339, 0.1245, 0.8015], ["Sc", 0.8816, 0.1065, 0.9159], ["O", 0.6237, 0.737, 0.5967], ["Ti", 0.4269, 0.4293, 0.5362], ["O", 0.8156, 0.3047, 0.4823], ["O", 0.7628, 0.0432, 0.661], ["Ti", 0.7161, 0.2448, 0.8366], ["O", 0.9753, 0.4729, 0.6582], ["O", 0.2147, 0.5285, 0.6228], ["O", 0.4106, 0.9273, 0.6448], ["O", 0.6378, 0.1391, 0.9854], ["Ti", 0.2428, 0.4079, 0.8926], ["O", 0.8233, 0.8195, 0.6668], ["O", 0.5611, 0.289, 0.8534], ["Sc", 0.532, 0.2255, 0.5971], ["O", 0.2043, 0.9322, 0.7766], ["O", 0.9295, 0.2343, 0.9607], ["O", 0.0213, 0.9646, 0.6623], ["O", 0.8091, 0.9685, 0.8847], ["O", 0.0407, 0.3506, 0.7529], ["O", 0.1224, 0.1013, 0.4566], ["O", 0.6038, 0.5964, 0.735], ["Sc", 0.8623, 0.5951, 0.5366], ["Sc", 0.9615, 0.8245, 0.6249], ["Sc", 0.0757, 0.9715, 0.8317], ["Ti", 0.4957, 0.9817, 0.5426], ["Ti", 0.3263, 0.0659, 0.6339], ["O", 0.7751, 0.7316, 0.4999], ["O", 0.4239, 0.4573, 0.4773], ["O", 0.9089, 0.4455, 0.5778], ["Ti", 0.2319, 0.2079, 0.5502], ["O", 0.7001, 0.4398, 0.8167], ["O", 0.826, 0.3871, 0.7101], ["O", 0.5837, 0.2126, 0.7713], ["O", 0.9642, 0.123, 0.7142], ["O", 0.7488, 0.7582, 0.7612], ["O", 0.0834, 0.25, 0.539], ["O", 0.9909, 0.8655, 0.7344], ["Sc", 0.0454, 0.5623, 0.6084], ["Sc", 0.7712, 0.5824, 0.8501], ["Sc", 0.8023, 0.8345, 0.9272], ["O", 0.9191, 0.2188, 0.6289], ["Ti", 0.5745, 0.7297, 0.7735], ["Sc", 0.0737, 0.1514, 0.6575], ["O", 0.6189, 0.5571, 0.8913]]}, "definitions": "The barrier for holes is the channel's valence edge less the insulator's, and that for electrons is the insulator's conduction edge less the channel's. By our own rule, the glass's valence edge passes over one filled level for every 20 anions, which in oxides usually puts it 0.2 to 0.7 eV under the highest, and with nitrogen can put it further. Its conduction edge passes over up to as many empty levels that are spread over fewer than ten atoms.", "run_times": ["r²SCAN and HSE06 on the channel's crystal in our DFT code (8 atoms): 40 s on 16 vCPUs (AMD EPYC).", "melt, quench and vibrations of the glass with PET-MAD, 6 runs (108 atoms): 1,281 to 2,616 s each on 4 vCPUs (AMD EPYC, Intel Xeon).", "r²SCAN relaxation of the glass in our DFT code, 6 runs (108 atoms): 129 to 663 s each on 16 vCPUs (AMD EPYC, Intel Xeon).", "levels of the glass in our DFT code, once with HSE06 and twice with dielectric-dependent PBE0, 6 runs (108 atoms): 391 to 522 s each on 16 vCPUs (AMD EPYC, Intel Xeon).", "melt and quench of the insulator on the channel with PET-MAD, 10 runs (231 atoms): 591 to 1,131 s each on 16 vCPUs (AMD EPYC, Intel Xeon).", "r²SCAN relaxation of the stack in our DFT code, 10 runs (231 atoms): 208 to 783 s each on 16 vCPUs (AMD EPYC, Intel Xeon)."]}